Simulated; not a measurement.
{"material": "amorphous Ge₀.₉Hf₀.₁O₂ on GaN", "family": "amorphous insulators on GaN and silicon carbide", "design": {"channel": "GaN", "host": "Ge", "guest": "Hf", "share": 0.1, "nitrogen": 0}, "what": "one periodic stack of amorphous Ge₀.₉Hf₀.₁O₂ and GaN(0001), with two interfaces", "formula": "Ga120Hf4Ge36H18N120O89", "method": "Quenched from the melt with the learned potential PET-MAD, and partly relaxed in r²SCAN with the channel's inner planes held. The barriers use this stack's line-up, HSE06 edges for the channel, and dielectric-dependent PBE0 edges for the vibrating glass. The channel is two mirrored halves, whose backs are capped with hydrogen and face each other across a gap.", "check_against_measurements": {"summary": "Barriers for holes were compared with 18 photoemission values from three groups, mostly of simple oxides on GaN. A change of insulator within one group's values was 0.63 eV off, against 1.03 eV for predicting no change, but among the metal oxides alone it was hardly better than predicting no change. Barriers for electrons failed the same check (1.6 eV off, no better than no change), and oxynitrides, the interface's own dipole and the other properties are unchecked.", "properties": {"barrier for holes": {"bar": "missed, with an error in a change of 0.63 eV, where 0.5 was allowed and predicting no change gives 1.03", "least_change_taken_as_resolved": "0.65 eV"}}, "failed": {"barrier for electrons": "an error in a change of 1.63 eV, against a bar of 0.50 and 1.60 for predicting no change"}}, "known_limit": "Against 12 measured cases on GaN and SiC, ten of this method's conduction edges were within about 0.8 eV, as often high as low. MgO's was about 3 eV too low, and that of an oxide of Al and Ti 1.5 eV too high. So a change in the barrier for electrons between insulators was no better than predicting none.", "caveats": ["By our own rule, a cell is partly crystallised if its cations' strongest Bragg peak is over half a perfect crystal's. Glassy ones have 0.15 to 0.4 of it, and some lie between.", "The hybrid's gaps of these glasses can miss those of real films by about 2 eV either way. Silica's is 9.9 eV against a measured 8.9 (Afanas'ev and Stesmans, 2000), and MgO's barriers on GaN are 2.3 eV for holes and 0.1 for electrons, against a measured 1.2 and 2.8 (Supardan and colleagues, 2019)."], "quench_ps": 14.1, "partly_crystallised": false, "strongest_bragg_peak_of_the_cations": 0.207, "barriers_ev": {"electrons": 1.408, "holes": 2.193}, "r2scan_gap_at_one_k_point_ev": 2.151, "largest_force_left_ev_angstrom": 0.076, "structure_from_learned_potential": {"lattice_angstrom": [[9.567, 5.524, 0.0], [-9.567, 5.524, 0.0], [0.0, 0.0, 47.851]], "sites_fractional": [["Ga", 0.0008, 0.5047, 0.5858], ["Ga", 0.1862, 0.833, 0.5856], ["Ga", 0.0088, 0.0051, 0.586], ["Ga", 0.1665, 0.337, 0.5874], ["Ga", 0.3351, 0.6806, 0.5864], ["Ga", 0.3334, 0.1647, 0.5847], ["Ga", 0.5086, 0.5034, 0.5891], ["Ga", 0.6656, 0.8312, 0.5854], ["Ga", 0.5032, 0.0023, 0.5851], ["Ga", 0.6743, 0.3347, 0.5846], ["Ga", 0.8453, 0.6797, 0.5871], ["Ga", 0.8318, 0.1645, 0.5863], ["N", 0.1649, 0.6616, 0.5705], ["N", 0.3396, 0.0027, 0.5711], ["N", 0.1695, 0.1736, 0.5724], ["N", 0.3387, 0.5074, 0.5767], ["N", 0.5038, 0.8371, 0.5715], ["N", 0.5031, 0.3337, 0.574], ["N", 0.6722, 0.6667, 0.5733], ["N", 0.8364, 0.9981, 0.5734], ["N", 0.6702, 0.1664, 0.5716], ["N", 0.8354, 0.5086, 0.5728], ["N", 0.0173, 0.8418, 0.5739], ["N", 0.9978, 0.3343, 0.5736], ["Ga", 0.1663, 0.6659, 0.531], ["Ga", 0.334, 0.9999, 0.5313], ["Ga", 0.1667, 0.1676, 0.5319], ["Ga", 0.3344, 0.5015, 0.5336], ["Ga", 0.5002, 0.8338, 0.5316], ["Ga", 0.5006, 0.3337, 0.5326], ["Ga", 0.6673, 0.666, 0.5325], ["Ga", 0.8334, 0.9996, 0.5323], ["Ga", 0.667, 0.1661, 0.5315], ["Ga", 0.8341, 0.5019, 0.5322], ["Ga", 0.0027, 0.8344, 0.5325], ["Ga", 0.9995, 0.3336, 0.5325], ["N", 0.0, 0.5, 0.5187], ["N", 0.1667, 0.8333, 0.5187], ["N", 0.0, 0.0, 0.5187], ["N", 0.1667, 0.3333, 0.5187], ["N", 0.3333, 0.6667, 0.5187], ["N", 0.3333, 0.1667, 0.5187], ["N", 0.5, 0.5, 0.5187], ["N", 0.6667, 0.8333, 0.5187], ["N", 0.5, 0.0, 0.5187], ["N", 0.6667, 0.3333, 0.5187], ["N", 0.8333, 0.6667, 0.5187], ["N", 0.8333, 0.1667, 0.5187], ["Ga", 0.0, 0.5, 0.4778], ["Ga", 0.1667, 0.8333, 0.4778], ["Ga", 0.0, 0.0, 0.4778], ["Ga", 0.1667, 0.3333, 0.4778], ["Ga", 0.3333, 0.6667, 0.4778], ["Ga", 0.3333, 0.1667, 0.4778], ["Ga", 0.5, 0.5, 0.4778], ["Ga", 0.6667, 0.8333, 0.4778], ["Ga", 0.5, 0.0, 0.4778], ["Ga", 0.6667, 0.3333, 0.4778], ["Ga", 0.8333, 0.6667, 0.4778], ["Ga", 0.8333, 0.1667, 0.4778], ["N", 0.1667, 0.6667, 0.4644], ["N", 0.3333, 1.0, 0.4644], ["N", 0.1667, 0.1667, 0.4644], ["N", 0.3333, 0.5, 0.4644], ["N", 0.5, 0.8333, 0.4644], ["N", 0.5, 0.3333, 0.4644], ["N", 0.6667, 0.6667, 0.4644], ["N", 0.8333, 1.0, 0.4644], ["N", 0.6667, 0.1667, 0.4644], ["N", 0.8333, 0.5, 0.4644], ["N", 0.0, 0.8333, 0.4644], ["N", 1.0, 0.3333, 0.4644], ["Ga", 0.1667, 0.6667, 0.4235], ["Ga", 0.3333, 1.0, 0.4235], ["Ga", 0.1667, 0.1667, 0.4235], ["Ga", 0.3333, 0.5, 0.4235], ["Ga", 0.5, 0.8333, 0.4235], ["Ga", 0.5, 0.3333, 0.4235], ["Ga", 0.6667, 0.6667, 0.4235], ["Ga", 0.8333, 1.0, 0.4235], ["Ga", 0.6667, 0.1667, 0.4235], ["Ga", 0.8333, 0.5, 0.4235], ["Ga", 0.0, 0.8333, 0.4235], ["Ga", 1.0, 0.3333, 0.4235], ["N", 0.0, 0.5, 0.4102], ["N", 0.1667, 0.8333, 0.4102], ["N", 0.0, 0.0, 0.4102], ["N", 0.1667, 0.3333, 0.4102], ["N", 0.3333, 0.6667, 0.4102], ["N", 0.3333, 0.1667, 0.4102], ["N", 0.5, 0.5, 0.4102], ["N", 0.6667, 0.8333, 0.4102], ["N", 0.5, 0.0, 0.4102], ["N", 0.6667, 0.3333, 0.4102], ["N", 0.8333, 0.6667, 0.4102], ["N", 0.8333, 0.1667, 0.4102], ["Ga", 0.0, 0.5, 0.3693], ["Ga", 0.1667, 0.8333, 0.3693], ["Ga", 0.0, 0.0, 0.3693], ["Ga", 0.1667, 0.3333, 0.3693], ["Ga", 0.3333, 0.6667, 0.3693], ["Ga", 0.3333, 0.1667, 0.3693], ["Ga", 0.5, 0.5, 0.3693], ["Ga", 0.6667, 0.8333, 0.3693], ["Ga", 0.5, 0.0, 0.3693], ["Ga", 0.6667, 0.3333, 0.3693], ["Ga", 0.8333, 0.6667, 0.3693], ["Ga", 0.8333, 0.1667, 0.3693], ["N", 0.1667, 0.6667, 0.3559], ["N", 0.3333, 1.0, 0.3559], ["N", 0.1667, 0.1667, 0.3559], ["N", 0.3333, 0.5, 0.3559], ["N", 0.5, 0.8333, 0.3559], ["N", 0.5, 0.3333, 0.3559], ["N", 0.6667, 0.6667, 0.3559], ["N", 0.8333, 1.0, 0.3559], ["N", 0.6667, 0.1667, 0.3559], ["N", 0.8333, 0.5, 0.3559], ["N", 0.0, 0.8333, 0.3559], ["N", 1.0, 0.3333, 0.3559], ["H", 0.3333, 1.0, 0.3346], ["H", 0.1667, 0.1667, 0.3346], ["H", 0.3333, 0.5, 0.3346], ["H", 0.5, 0.8333, 0.3346], ["H", 0.6667, 0.6667, 0.3346], ["H", 0.6667, 0.1667, 0.3346], ["H", 0.8333, 0.5, 0.3346], ["H", 0.0, 0.8333, 0.3346], ["H", 1.0, 0.3333, 0.3346], ["Ga", 0.9947, 0.4901, 0.002], ["Ga", 0.1738, 0.838, 0.0039], ["Ga", 0.9968, 0.0084, 0.9989], ["Ga", 0.1627, 0.335, 0.9977], ["Ga", 0.3408, 0.6679, 0.9958], ["Ga", 0.3347, 0.1746, 0.9964], ["Ga", 0.4978, 0.4979, 0.0005], ["Ga", 0.6724, 0.834, 0.0011], ["Ga", 0.5141, 0.0028, 0.9943], ["Ga", 0.6612, 0.3287, 0.0027], ["Ga", 0.8328, 0.6636, 0.0019], ["Ga", 0.8208, 0.1529, 0.0024], ["N", 0.1671, 0.664, 0.0108], ["N", 0.3373, 0.0075, 0.0115], ["N", 0.1685, 0.1715, 0.0119], ["N", 0.3315, 0.5008, 0.0124], ["N", 0.5017, 0.8324, 0.0119], ["N", 0.4965, 0.3328, 0.0139], ["N", 0.6668, 0.6631, 0.0144], ["N", 0.8322, 0.9944, 0.0167], ["N", 0.6596, 0.1654, 0.0153], ["N", 0.8338, 0.4986, 0.0145], ["N", 0.0021, 0.8362, 0.0111], ["N", 0.993, 0.3238, 0.0135], ["Ga", 0.168, 0.6658, 0.0539], ["Ga", 0.3371, 0.0042, 0.0531], ["Ga", 0.1678, 0.1679, 0.0529], ["Ga", 0.333, 0.5004, 0.0533], ["Ga", 0.5002, 0.8341, 0.0528], ["Ga", 0.4986, 0.3329, 0.0542], ["Ga", 0.6659, 0.6663, 0.0546], ["Ga", 0.833, 0.9989, 0.0556], ["Ga", 0.6649, 0.1653, 0.0548], ["Ga", 0.833, 0.4993, 0.055], ["Ga", 0.9998, 0.8349, 0.054], ["Ga", 0.9994, 0.3306, 0.0543], ["N", 0.0, 0.5, 0.0677], ["N", 0.1667, 0.8333, 0.0677], ["N", 0.0, 0.0, 0.0677], ["N", 0.1667, 0.3333, 0.0677], ["N", 0.3333, 0.6667, 0.0677], ["N", 0.3333, 0.1667, 0.0677], ["N", 0.5, 0.5, 0.0677], ["N", 0.6667, 0.8333, 0.0677], ["N", 0.5, 0.0, 0.0677], ["N", 0.6667, 0.3333, 0.0677], ["N", 0.8333, 0.6667, 0.0677], ["N", 0.8333, 0.1667, 0.0677], ["Ga", 0.0, 0.5, 0.1086], ["Ga", 0.1667, 0.8333, 0.1086], ["Ga", 0.0, 0.0, 0.1086], ["Ga", 0.1667, 0.3333, 0.1086], ["Ga", 0.3333, 0.6667, 0.1086], ["Ga", 0.3333, 0.1667, 0.1086], ["Ga", 0.5, 0.5, 0.1086], ["Ga", 0.6667, 0.8333, 0.1086], ["Ga", 0.5, 0.0, 0.1086], ["Ga", 0.6667, 0.3333, 0.1086], ["Ga", 0.8333, 0.6667, 0.1086], ["Ga", 0.8333, 0.1667, 0.1086], ["N", 0.1667, 0.6667, 0.1219], ["N", 0.3333, 1.0, 0.1219], ["N", 0.1667, 0.1667, 0.1219], ["N", 0.3333, 0.5, 0.1219], ["N", 0.5, 0.8333, 0.1219], ["N", 0.5, 0.3333, 0.1219], ["N", 0.6667, 0.6667, 0.1219], ["N", 0.8333, 1.0, 0.1219], ["N", 0.6667, 0.1667, 0.1219], ["N", 0.8333, 0.5, 0.1219], ["N", 0.0, 0.8333, 0.1219], ["N", 1.0, 0.3333, 0.1219], ["Ga", 0.1667, 0.6667, 0.1628], ["Ga", 0.3333, 1.0, 0.1628], ["Ga", 0.1667, 0.1667, 0.1628], ["Ga", 0.3333, 0.5, 0.1628], ["Ga", 0.5, 0.8333, 0.1628], ["Ga", 0.5, 0.3333, 0.1628], ["Ga", 0.6667, 0.6667, 0.1628], ["Ga", 0.8333, 1.0, 0.1628], ["Ga", 0.6667, 0.1667, 0.1628], ["Ga", 0.8333, 0.5, 0.1628], ["Ga", 0.0, 0.8333, 0.1628], ["Ga", 1.0, 0.3333, 0.1628], ["N", 0.0, 0.5, 0.1762], ["N", 0.1667, 0.8333, 0.1762], ["N", 0.0, 0.0, 0.1762], ["N", 0.1667, 0.3333, 0.1762], ["N", 0.3333, 0.6667, 0.1762], ["N", 0.3333, 0.1667, 0.1762], ["N", 0.5, 0.5, 0.1762], ["N", 0.6667, 0.8333, 0.1762], ["N", 0.5, 0.0, 0.1762], ["N", 0.6667, 0.3333, 0.1762], ["N", 0.8333, 0.6667, 0.1762], ["N", 0.8333, 0.1667, 0.1762], ["Ga", 0.0, 0.5, 0.2171], ["Ga", 0.1667, 0.8333, 0.2171], ["Ga", 0.0, 0.0, 0.2171], ["Ga", 0.1667, 0.3333, 0.2171], ["Ga", 0.3333, 0.6667, 0.2171], ["Ga", 0.3333, 0.1667, 0.2171], ["Ga", 0.5, 0.5, 0.2171], ["Ga", 0.6667, 0.8333, 0.2171], ["Ga", 0.5, 0.0, 0.2171], ["Ga", 0.6667, 0.3333, 0.2171], ["Ga", 0.8333, 0.6667, 0.2171], ["Ga", 0.8333, 0.1667, 0.2171], ["N", 0.1667, 0.6667, 0.2305], ["N", 0.3333, 1.0, 0.2305], ["N", 0.1667, 0.1667, 0.2305], ["N", 0.3333, 0.5, 0.2305], ["N", 0.5, 0.8333, 0.2305], ["N", 0.5, 0.3333, 0.2305], ["N", 0.6667, 0.6667, 0.2305], ["N", 0.8333, 1.0, 0.2305], ["N", 0.6667, 0.1667, 0.2305], ["N", 0.8333, 0.5, 0.2305], ["N", 0.0, 0.8333, 0.2305], ["N", 1.0, 0.3333, 0.2305], ["H", 0.3333, 1.0, 0.2518], ["H", 0.1667, 0.1667, 0.2518], ["H", 0.3333, 0.5, 0.2518], ["H", 0.5, 0.8333, 0.2518], ["H", 0.6667, 0.6667, 0.2518], ["H", 0.6667, 0.1667, 0.2518], ["H", 0.8333, 0.5, 0.2518], ["H", 0.0, 0.8333, 0.2518], ["H", 1.0, 0.3333, 0.2518], ["Ge", 0.8701, 0.4535, 0.6431], ["O", 0.9589, 0.6511, 0.7621], ["Hf", 0.796, 0.0122, 0.9413], ["O", 0.2655, 0.889, 0.7216], ["O", 0.1332, 0.3176, 0.6253], ["O", 0.7482, 0.2934, 0.8633], ["O", 0.5279, 0.4189, 0.6885], ["O", 0.5779, 0.976, 0.8697], ["O", 0.0209, 0.775, 0.8203], ["O", 0.1585, 0.6064, 0.7254], ["O", 0.11, 0.6365, 0.9349], ["O", 0.6111, 0.1546, 0.6916], ["Ge", 0.1027, 0.4573, 0.7456], ["O", 0.945, 0.4366, 0.963], ["O", 0.2937, 0.8814, 0.8504], ["Ge", 0.6663, 0.6449, 0.9487], ["Ge", 0.5913, 0.4325, 0.6538], ["Ge", 0.0982, 0.4718, 0.9396], ["O", 0.6706, 0.3698, 0.7321], ["Ge", 0.3797, 0.2863, 0.926], ["O", 0.5768, 0.9288, 0.6631], ["O", 0.4452, 0.4322, 0.7346], ["O", 0.0676, 0.9841, 0.8653], ["O", 0.3476, 0.6048, 0.8719], ["O", 0.4302, 0.4185, 0.8537], ["Ge", 0.1117, 0.018, 0.9011], ["O", 0.738, 0.3248, 0.62], ["Ge", 0.1068, 0.129, 0.8442], ["O", 0.2552, 0.1611, 0.8258], ["O", 0.3605, 0.6809, 0.9573], ["O", 0.4314, 0.7428, 0.7154], ["O", 0.4872, 0.797, 0.8195], ["Ge", 0.3639, 0.47, 0.7769], ["Ge", 0.3159, 0.4366, 0.8767], ["O", 0.9614, 0.0536, 0.9653], ["O", 0.0069, 0.8995, 0.7323], ["Ge", 0.7122, 0.3961, 0.8409], ["O", 0.5291, 0.248, 0.6492], ["O", 0.7058, 0.0522, 0.9726], ["O", 0.8094, 0.7389, 0.7823], ["Ge", 0.397, 0.8654, 0.6462], ["O", 0.3866, 0.1693, 0.7206], ["O", 0.9985, 0.0223, 0.6261], ["O", 0.2703, 0.0922, 0.6195], ["Ge", 0.1249, 0.4848, 0.81], ["O", 0.3452, 0.4155, 0.912], ["O", 0.3354, 0.8213, 0.9059], ["Ge", 0.3796, 0.6227, 0.6873], ["O", 0.7467, 0.6576, 0.7232], ["O", 0.166, 0.4001, 0.9619], ["O", 0.2833, 0.4389, 0.6915], ["Ge", 0.8981, 0.6544, 0.7966], ["O", 0.603, 0.1009, 0.7475], ["Ge", 0.5039, 0.7936, 0.7837], ["O", 0.9878, 0.3402, 0.8258], ["O", 0.5158, 0.5085, 0.9619], ["Ge", 0.1519, 0.7559, 0.9076], ["O", 0.595, 0.7749, 0.6205], ["Ge", 0.8824, 0.7475, 0.7481], ["Hf", 0.4166, 0.8, 0.8568], ["Ge", 0.3323, 0.3151, 0.7059], ["O", 0.7204, 0.8062, 0.9638], ["O", 0.9853, 0.088, 0.8174], ["O", 0.8102, 0.617, 0.9624], ["O", 0.5998, 0.8856, 0.9252], ["Ge", 0.7435, 0.0698, 0.7525], ["O", 0.2713, 0.465, 0.8083], ["O", 0.4182, 0.9543, 0.9605], ["Ge", 0.9803, 0.2239, 0.8974], ["O", 0.3606, 0.8003, 0.7685], ["O", 0.9965, 0.0775, 0.9115], ["O", 0.2247, 0.4048, 0.753], ["O", 0.0874, 0.4063, 0.9054], ["Ge", 0.3487, 0.1195, 0.6514], ["O", 0.6835, 0.6433, 0.9125], ["Ge", 0.8041, 0.4546, 0.9495], ["O", 0.6686, 0.9147, 0.771], ["Hf", 0.174, 0.9888, 0.7079], ["O", 0.1771, 0.6335, 0.8298], ["O", 0.4953, 0.6405, 0.7714], ["O", 0.0652, 0.8952, 0.6728], ["O", 0.52, 0.0283, 0.6234], ["O", 0.2997, 0.7936, 0.6138], ["O", 0.056, 0.6819, 0.8769], ["Ge", 0.995, 0.1837, 0.7116], ["O", 0.8315, 0.0496, 0.7234], ["Ge", 0.6151, 0.4858, 0.7226], ["O", 0.7177, 0.5253, 0.8632], ["O", 0.5487, 0.2774, 0.8277], ["Ge", 0.9934, 0.1757, 0.6403], ["O", 0.5439, 0.6562, 0.6748], ["O", 0.8274, 0.4888, 0.9141], ["O", 0.9856, 0.1551, 0.6756], ["Ge", 0.1256, 0.7498, 0.8437], ["O", 0.8857, 0.1924, 0.7729], ["O", 0.5174, 0.475, 0.6271], ["Ge", 0.3066, 0.7673, 0.7337], ["O", 0.2856, 0.1458, 0.9025], ["O", 0.9893, 0.3316, 0.722], ["Ge", 0.6847, 0.4946, 0.8986], ["Ge", 0.6361, 0.8088, 0.6556], ["O", 0.3362, 0.9654, 0.6649], ["O", 0.8488, 0.1913, 0.922], ["Ge", 0.939, 0.8665, 0.6486], ["Ge", 0.4359, 0.839, 0.9379], ["O", 0.0138, 0.557, 0.6231], ["O", 0.4412, 0.3776, 0.7901], ["O", 0.8748, 0.7344, 0.6242], ["O", 0.0924, 0.8702, 0.9187], ["O", 0.8267, 0.1324, 0.6259], ["Hf", 0.6732, 0.1578, 0.6535], ["O", 0.6587, 0.3209, 0.9644], ["O", 0.3179, 0.6918, 0.6611], ["O", 0.1467, 0.2759, 0.8682], ["O", 0.8798, 0.1387, 0.8676], ["O", 0.1536, 0.1796, 0.7195], ["Ge", 0.8961, 0.177, 0.8091], ["Ge", 0.414, 0.3149, 0.8246], ["O", 0.3272, 0.2184, 0.9593], ["O", 0.5485, 0.3418, 0.9126], ["O", 0.7713, 0.5201, 0.6599], ["O", 0.8064, 0.8755, 0.6664], ["O", 0.7248, 0.1026, 0.8209], ["Ge", 0.5594, 0.1914, 0.723], ["Ge", 0.7197, 0.1236, 0.8573], ["O", 0.8206, 0.4896, 0.8126], ["O", 0.2714, 0.1779, 0.6762], ["O", 0.8627, 0.3244, 0.6645], ["O", 0.0574, 0.4956, 0.7778]]}, "structure_after_r2scan": {"lattice_angstrom": [[9.567, 5.524, 0.0], [-9.567, 5.524, 0.0], [0.0, 0.0, 47.851]], "sites_fractional": [["Ga", 0.9993, 0.5042, 0.586], ["Ga", 0.1836, 0.8322, 0.5857], ["Ga", 0.0067, 0.0039, 0.5862], ["Ga", 0.1647, 0.3357, 0.5878], ["Ga", 0.3341, 0.6805, 0.5866], ["Ga", 0.3313, 0.1634, 0.5849], ["Ga", 0.5068, 0.5024, 0.5893], ["Ga", 0.6634, 0.8299, 0.5855], ["Ga", 0.5017, 0.0025, 0.5856], ["Ga", 0.6723, 0.3344, 0.5847], ["Ga", 0.843, 0.6783, 0.5869], ["Ga", 0.8303, 0.1637, 0.5862], ["N", 0.1637, 0.6612, 0.5707], ["N", 0.3378, 0.0018, 0.5713], ["N", 0.1677, 0.1725, 0.5726], ["N", 0.3369, 0.5066, 0.577], ["N", 0.5023, 0.8375, 0.5717], ["N", 0.501, 0.3327, 0.5741], ["N", 0.6704, 0.6659, 0.5733], ["N", 0.8348, 0.9972, 0.5735], ["N", 0.669, 0.1663, 0.5718], ["N", 0.8342, 0.5076, 0.5728], ["N", 0.0152, 0.841, 0.5739], ["N", 0.9969, 0.334, 0.5738], ["Ga", 0.1661, 0.6658, 0.5311], ["Ga", 0.3339, 0.9999, 0.5314], ["Ga", 0.1665, 0.1676, 0.5321], ["Ga", 0.334, 0.5013, 0.5337], ["Ga", 0.5001, 0.8341, 0.5317], ["Ga", 0.5001, 0.3335, 0.5326], ["Ga", 0.667, 0.6659, 0.5325], ["Ga", 0.8332, 0.9994, 0.5323], ["Ga", 0.6668, 0.166, 0.5316], ["Ga", 0.8339, 0.5017, 0.5322], ["Ga", 0.0025, 0.8344, 0.5325], ["Ga", 0.9995, 0.3336, 0.5326], ["N", 0.0, 0.5, 0.5187], ["N", 0.1667, 0.8333, 0.5187], ["N", 0.0, 0.0, 0.5187], ["N", 0.1667, 0.3333, 0.5187], ["N", 0.3333, 0.6667, 0.5187], ["N", 0.3333, 0.1667, 0.5187], ["N", 0.5, 0.5, 0.5187], ["N", 0.6667, 0.8333, 0.5187], ["N", 0.5, 0.0, 0.5187], ["N", 0.6667, 0.3333, 0.5187], ["N", 0.8333, 0.6667, 0.5187], ["N", 0.8333, 0.1667, 0.5187], ["Ga", 0.0, 0.5, 0.4778], ["Ga", 0.1667, 0.8333, 0.4778], ["Ga", 0.0, 0.0, 0.4778], ["Ga", 0.1667, 0.3333, 0.4778], ["Ga", 0.3333, 0.6667, 0.4778], ["Ga", 0.3333, 0.1667, 0.4778], ["Ga", 0.5, 0.5, 0.4778], ["Ga", 0.6667, 0.8333, 0.4778], ["Ga", 0.5, 0.0, 0.4778], ["Ga", 0.6667, 0.3333, 0.4778], ["Ga", 0.8333, 0.6667, 0.4778], ["Ga", 0.8333, 0.1667, 0.4778], ["N", 0.1667, 0.6667, 0.4644], ["N", 0.3333, 1.0, 0.4644], ["N", 0.1667, 0.1667, 0.4644], ["N", 0.3333, 0.5, 0.4644], ["N", 0.5, 0.8333, 0.4644], ["N", 0.5, 0.3333, 0.4644], ["N", 0.6667, 0.6667, 0.4644], ["N", 0.8333, 1.0, 0.4644], ["N", 0.6667, 0.1667, 0.4644], ["N", 0.8333, 0.5, 0.4644], ["N", 0.0, 0.8333, 0.4644], ["N", 1.0, 0.3333, 0.4644], ["Ga", 0.1667, 0.6667, 0.4235], ["Ga", 0.3333, 1.0, 0.4235], ["Ga", 0.1667, 0.1667, 0.4235], ["Ga", 0.3333, 0.5, 0.4235], ["Ga", 0.5, 0.8333, 0.4235], ["Ga", 0.5, 0.3333, 0.4235], ["Ga", 0.6667, 0.6667, 0.4235], ["Ga", 0.8333, 1.0, 0.4235], ["Ga", 0.6667, 0.1667, 0.4235], ["Ga", 0.8333, 0.5, 0.4235], ["Ga", 0.0, 0.8333, 0.4235], ["Ga", 1.0, 0.3333, 0.4235], ["N", 0.0, 0.5, 0.4102], ["N", 0.1667, 0.8333, 0.4102], ["N", 0.0, 0.0, 0.4102], ["N", 0.1667, 0.3333, 0.4102], ["N", 0.3333, 0.6667, 0.4102], ["N", 0.3333, 0.1667, 0.4102], ["N", 0.5, 0.5, 0.4102], ["N", 0.6667, 0.8333, 0.4102], ["N", 0.5, 0.0, 0.4102], ["N", 0.6667, 0.3333, 0.4102], ["N", 0.8333, 0.6667, 0.4102], ["N", 0.8333, 0.1667, 0.4102], ["Ga", 0.0, 0.5, 0.3693], ["Ga", 0.1667, 0.8333, 0.3693], ["Ga", 0.0, 0.0, 0.3693], ["Ga", 0.1667, 0.3333, 0.3693], ["Ga", 0.3333, 0.6667, 0.3693], ["Ga", 0.3333, 0.1667, 0.3693], ["Ga", 0.5, 0.5, 0.3693], ["Ga", 0.6667, 0.8333, 0.3693], ["Ga", 0.5, 0.0, 0.3693], ["Ga", 0.6667, 0.3333, 0.3693], ["Ga", 0.8333, 0.6667, 0.3693], ["Ga", 0.8333, 0.1667, 0.3693], ["N", 0.1667, 0.6667, 0.3559], ["N", 0.3333, 1.0, 0.3559], ["N", 0.1667, 0.1667, 0.3559], ["N", 0.3333, 0.5, 0.3559], ["N", 0.5, 0.8333, 0.3559], ["N", 0.5, 0.3333, 0.3559], ["N", 0.6667, 0.6667, 0.3559], ["N", 0.8333, 1.0, 0.3559], ["N", 0.6667, 0.1667, 0.3559], ["N", 0.8333, 0.5, 0.3559], ["N", 0.0, 0.8333, 0.3559], ["N", 1.0, 0.3333, 0.3559], ["H", 0.3333, 1.0, 0.3346], ["H", 0.1667, 0.1667, 0.3346], ["H", 0.3333, 0.5, 0.3346], ["H", 0.5, 0.8333, 0.3346], ["H", 0.6667, 0.6667, 0.3346], ["H", 0.6667, 0.1667, 0.3346], ["H", 0.8333, 0.5, 0.3346], ["H", 0.0, 0.8333, 0.3346], ["H", 1.0, 0.3333, 0.3346], ["Ga", 0.9939, 0.4898, 0.0021], ["Ga", 0.1738, 0.8378, 0.0036], ["Ga", 0.9963, 0.0079, 0.9992], ["Ga", 0.162, 0.3347, 0.9978], ["Ga", 0.3397, 0.6675, 0.996], ["Ga", 0.3335, 0.1739, 0.9967], ["Ga", 0.4969, 0.4977, 0.0004], ["Ga", 0.6722, 0.8339, 0.0011], ["Ga", 0.5123, 0.0017, 0.9947], ["Ga", 0.6599, 0.3279, 0.0029], ["Ga", 0.8323, 0.6629, 0.0019], ["Ga", 0.82, 0.1529, 0.0026], ["N", 0.1664, 0.6636, 0.0109], ["N", 0.3371, 0.0074, 0.0117], ["N", 0.1678, 0.1712, 0.0121], ["N", 0.3309, 0.5005, 0.0124], ["N", 0.5015, 0.8319, 0.012], ["N", 0.4957, 0.3328, 0.0139], ["N", 0.6665, 0.6628, 0.0143], ["N", 0.8315, 0.9943, 0.0167], ["N", 0.659, 0.1649, 0.0155], ["N", 0.8329, 0.498, 0.0145], ["N", 0.0017, 0.8355, 0.0111], ["N", 0.9925, 0.3237, 0.0137], ["Ga", 0.1679, 0.6658, 0.0539], ["Ga", 0.3369, 0.0041, 0.0532], ["Ga", 0.1676, 0.1681, 0.0531], ["Ga", 0.3329, 0.5003, 0.0533], ["Ga", 0.5004, 0.8341, 0.0529], ["Ga", 0.4984, 0.3329, 0.0542], ["Ga", 0.6658, 0.6663, 0.0546], ["Ga", 0.8329, 0.9989, 0.0557], ["Ga", 0.6647, 0.1653, 0.0549], ["Ga", 0.8328, 0.4993, 0.055], ["Ga", 0.9997, 0.8348, 0.0539], ["Ga", 0.9994, 0.3306, 0.0543], ["N", 0.0, 0.5, 0.0677], ["N", 0.1667, 0.8333, 0.0677], ["N", 0.0, 0.0, 0.0677], ["N", 0.1667, 0.3333, 0.0677], ["N", 0.3333, 0.6667, 0.0677], ["N", 0.3333, 0.1667, 0.0677], ["N", 0.5, 0.5, 0.0677], ["N", 0.6667, 0.8333, 0.0677], ["N", 0.5, 0.0, 0.0677], ["N", 0.6667, 0.3333, 0.0677], ["N", 0.8333, 0.6667, 0.0677], ["N", 0.8333, 0.1667, 0.0677], ["Ga", 0.0, 0.5, 0.1086], ["Ga", 0.1667, 0.8333, 0.1086], ["Ga", 0.0, 0.0, 0.1086], ["Ga", 0.1667, 0.3333, 0.1086], ["Ga", 0.3333, 0.6667, 0.1086], ["Ga", 0.3333, 0.1667, 0.1086], ["Ga", 0.5, 0.5, 0.1086], ["Ga", 0.6667, 0.8333, 0.1086], ["Ga", 0.5, 0.0, 0.1086], ["Ga", 0.6667, 0.3333, 0.1086], ["Ga", 0.8333, 0.6667, 0.1086], ["Ga", 0.8333, 0.1667, 0.1086], ["N", 0.1667, 0.6667, 0.1219], ["N", 0.3333, 1.0, 0.1219], ["N", 0.1667, 0.1667, 0.1219], ["N", 0.3333, 0.5, 0.1219], ["N", 0.5, 0.8333, 0.1219], ["N", 0.5, 0.3333, 0.1219], ["N", 0.6667, 0.6667, 0.1219], ["N", 0.8333, 1.0, 0.1219], ["N", 0.6667, 0.1667, 0.1219], ["N", 0.8333, 0.5, 0.1219], ["N", 0.0, 0.8333, 0.1219], ["N", 1.0, 0.3333, 0.1219], ["Ga", 0.1667, 0.6667, 0.1628], ["Ga", 0.3333, 1.0, 0.1628], ["Ga", 0.1667, 0.1667, 0.1628], ["Ga", 0.3333, 0.5, 0.1628], ["Ga", 0.5, 0.8333, 0.1628], ["Ga", 0.5, 0.3333, 0.1628], ["Ga", 0.6667, 0.6667, 0.1628], ["Ga", 0.8333, 1.0, 0.1628], ["Ga", 0.6667, 0.1667, 0.1628], ["Ga", 0.8333, 0.5, 0.1628], ["Ga", 0.0, 0.8333, 0.1628], ["Ga", 1.0, 0.3333, 0.1628], ["N", 0.0, 0.5, 0.1762], ["N", 0.1667, 0.8333, 0.1762], ["N", 0.0, 0.0, 0.1762], ["N", 0.1667, 0.3333, 0.1762], ["N", 0.3333, 0.6667, 0.1762], ["N", 0.3333, 0.1667, 0.1762], ["N", 0.5, 0.5, 0.1762], ["N", 0.6667, 0.8333, 0.1762], ["N", 0.5, 0.0, 0.1762], ["N", 0.6667, 0.3333, 0.1762], ["N", 0.8333, 0.6667, 0.1762], ["N", 0.8333, 0.1667, 0.1762], ["Ga", 0.0, 0.5, 0.2171], ["Ga", 0.1667, 0.8333, 0.2171], ["Ga", 0.0, 0.0, 0.2171], ["Ga", 0.1667, 0.3333, 0.2171], ["Ga", 0.3333, 0.6667, 0.2171], ["Ga", 0.3333, 0.1667, 0.2171], ["Ga", 0.5, 0.5, 0.2171], ["Ga", 0.6667, 0.8333, 0.2171], ["Ga", 0.5, 0.0, 0.2171], ["Ga", 0.6667, 0.3333, 0.2171], ["Ga", 0.8333, 0.6667, 0.2171], ["Ga", 0.8333, 0.1667, 0.2171], ["N", 0.1667, 0.6667, 0.2305], ["N", 0.3333, 1.0, 0.2305], ["N", 0.1667, 0.1667, 0.2305], ["N", 0.3333, 0.5, 0.2305], ["N", 0.5, 0.8333, 0.2305], ["N", 0.5, 0.3333, 0.2305], ["N", 0.6667, 0.6667, 0.2305], ["N", 0.8333, 1.0, 0.2305], ["N", 0.6667, 0.1667, 0.2305], ["N", 0.8333, 0.5, 0.2305], ["N", 0.0, 0.8333, 0.2305], ["N", 1.0, 0.3333, 0.2305], ["H", 0.3333, 1.0, 0.2518], ["H", 0.1667, 0.1667, 0.2518], ["H", 0.3333, 0.5, 0.2518], ["H", 0.5, 0.8333, 0.2518], ["H", 0.6667, 0.6667, 0.2518], ["H", 0.6667, 0.1667, 0.2518], ["H", 0.8333, 0.5, 0.2518], ["H", 0.0, 0.8333, 0.2518], ["H", 1.0, 0.3333, 0.2518], ["Ge", 0.8635, 0.4517, 0.6435], ["O", 0.9489, 0.6453, 0.7626], ["Hf", 0.7942, 0.0109, 0.9416], ["O", 0.2413, 0.8676, 0.7221], ["O", 0.1282, 0.3109, 0.6258], ["O", 0.7385, 0.2845, 0.8633], ["O", 0.5153, 0.4147, 0.6888], ["O", 0.5657, 0.9694, 0.871], ["O", 0.0042, 0.7625, 0.8216], ["O", 0.1448, 0.5882, 0.726], ["O", 0.1064, 0.6338, 0.9358], ["O", 0.6056, 0.1437, 0.6924], ["Ge", 0.0852, 0.4393, 0.7462], ["O", 0.9411, 0.4338, 0.9633], ["O", 0.2801, 0.8673, 0.8502], ["Ge", 0.6652, 0.6434, 0.9485], ["Ge", 0.5855, 0.43, 0.6546], ["Ge", 0.0928, 0.4677, 0.9397], ["O", 0.6533, 0.3559, 0.7323], ["Ge", 0.3754, 0.2817, 0.9261], ["O", 0.5692, 0.9233, 0.663], ["O", 0.425, 0.4133, 0.735], ["O", 0.0567, 0.9752, 0.8666], ["O", 0.3367, 0.5972, 0.8728], ["O", 0.4198, 0.4112, 0.8542], ["Ge", 0.1063, 0.0143, 0.9021], ["O", 0.7286, 0.3249, 0.6207], ["Ge", 0.0931, 0.118, 0.8451], ["O", 0.2422, 0.1503, 0.827], ["O", 0.3597, 0.6791, 0.9576], ["O", 0.4174, 0.7337, 0.7165], ["O", 0.4702, 0.7834, 0.8204], ["Ge", 0.343, 0.4535, 0.7784], ["Ge", 0.3055, 0.4293, 0.8772], ["O", 0.9597, 0.0517, 0.9655], ["O", 0.9912, 0.8882, 0.7319], ["Ge", 0.7011, 0.3861, 0.841], ["O", 0.5227, 0.2447, 0.6512], ["O", 0.7045, 0.0501, 0.9729], ["O", 0.7964, 0.7295, 0.7827], ["Ge", 0.3895, 0.8632, 0.6469], ["O", 0.3727, 0.1501, 0.7201], ["O", 0.9892, 0.0158, 0.6264], ["O", 0.2673, 0.0929, 0.6199], ["Ge", 0.103, 0.4674, 0.8105], ["O", 0.3385, 0.4092, 0.9123], ["O", 0.3298, 0.8168, 0.9063], ["Ge", 0.3664, 0.6176, 0.6878], ["O", 0.7282, 0.6433, 0.7247], ["O", 0.1619, 0.3973, 0.9619], ["O", 0.2681, 0.4335, 0.692], ["Ge", 0.8854, 0.6453, 0.797], ["O", 0.5878, 0.0868, 0.7481], ["Ge", 0.4841, 0.7784, 0.7846], ["O", 0.9671, 0.3202, 0.8257], ["O", 0.5147, 0.5078, 0.9619], ["Ge", 0.1464, 0.7529, 0.9085], ["O", 0.5903, 0.7709, 0.6204], ["Ge", 0.8684, 0.7375, 0.7484], ["Hf", 0.4066, 0.7929, 0.858], ["Ge", 0.3154, 0.3085, 0.7053], ["O", 0.7205, 0.8051, 0.9637], ["O", 0.9709, 0.0721, 0.8184], ["O", 0.8074, 0.613, 0.9624], ["O", 0.5973, 0.8836, 0.9255], ["Ge", 0.7251, 0.0512, 0.7525], ["O", 0.2516, 0.4507, 0.8097], ["O", 0.4141, 0.95, 0.961], ["Ge", 0.9748, 0.2209, 0.8976], ["O", 0.3406, 0.7854, 0.7697], ["O", 0.9923, 0.0756, 0.9123], ["O", 0.2027, 0.3824, 0.7548], ["O", 0.0836, 0.4041, 0.9055], ["Ge", 0.3419, 0.1178, 0.6521], ["O", 0.6827, 0.6402, 0.9124], ["Ge", 0.7993, 0.4496, 0.9495], ["O", 0.649, 0.8975, 0.7715], ["Hf", 0.1628, 0.9784, 0.7082], ["O", 0.1487, 0.6107, 0.8313], ["O", 0.4726, 0.624, 0.7722], ["O", 0.0575, 0.8895, 0.6726], ["O", 0.5137, 0.0286, 0.6239], ["O", 0.2962, 0.7912, 0.6143], ["O", 0.0461, 0.6781, 0.8784], ["Ge", 0.9772, 0.1674, 0.7118], ["O", 0.8146, 0.0315, 0.7236], ["Ge", 0.597, 0.4713, 0.7233], ["O", 0.7106, 0.5175, 0.8632], ["O", 0.5359, 0.2669, 0.8287], ["Ge", 0.986, 0.1703, 0.6405], ["O", 0.5294, 0.6498, 0.6748], ["O", 0.8227, 0.4825, 0.9142], ["O", 0.9658, 0.1432, 0.6756], ["Ge", 0.1102, 0.7364, 0.8445], ["O", 0.8681, 0.1709, 0.7732], ["O", 0.5163, 0.4736, 0.6272], ["Ge", 0.2882, 0.7516, 0.7347], ["O", 0.2808, 0.1407, 0.9027], ["O", 0.97, 0.3135, 0.7229], ["Ge", 0.6806, 0.4897, 0.8987], ["Ge", 0.6262, 0.8014, 0.6557], ["O", 0.3288, 0.9635, 0.6656], ["O", 0.8479, 0.1928, 0.9231], ["Ge", 0.9304, 0.8592, 0.6486], ["Ge", 0.4333, 0.8365, 0.9381], ["O", 0.0088, 0.5516, 0.6235], ["O", 0.4245, 0.3648, 0.7911], ["O", 0.872, 0.7277, 0.6242], ["O", 0.0895, 0.8684, 0.9202], ["O", 0.8214, 0.1316, 0.6257], ["Hf", 0.6668, 0.1551, 0.6539], ["O", 0.6547, 0.3166, 0.9646], ["O", 0.3061, 0.6909, 0.6623], ["O", 0.135, 0.2678, 0.8688], ["O", 0.8672, 0.1271, 0.869], ["O", 0.1385, 0.1684, 0.7192], ["Ge", 0.8782, 0.1566, 0.8093], ["Ge", 0.4009, 0.3039, 0.8257], ["O", 0.3251, 0.2159, 0.9595], ["O", 0.5443, 0.3375, 0.9128], ["O", 0.7653, 0.5174, 0.6612], ["O", 0.7954, 0.8618, 0.6668], ["O", 0.709, 0.084, 0.822], ["Ge", 0.5453, 0.177, 0.7231], ["Ge", 0.7092, 0.114, 0.8582], ["O", 0.8063, 0.4785, 0.8123], ["O", 0.2603, 0.1747, 0.6761], ["O", 0.8547, 0.322, 0.665], ["O", 0.0392, 0.4811, 0.778]]}, "definitions": "The barrier for holes is the channel's valence edge less the insulator's, and that for electrons is the insulator's conduction edge less the channel's. By our own rule, the glass's valence edge passes over one filled level for every 20 anions, which in oxides usually puts it 0.2 to 0.7 eV under the highest, and with nitrogen can put it further. Its conduction edge passes over up to as many empty levels that are spread over fewer than ten atoms.", "run_times": ["r²SCAN and HSE06 on the channel's crystal (4 atoms): 11 s on 16 vCPUs (Intel Xeon).", "melt, quench and vibrations of the glass with PET-MAD, 6 runs (114 atoms): 2,131 to 3,121 s each on 4 vCPUs (AMD EPYC).", "r²SCAN relaxation of the glass in the DFT code, 6 runs (114 atoms): 159 to 600 s each on 16 vCPUs (AMD EPYC, Intel Xeon).", "levels of the glass in the DFT code, once with HSE06 and twice with dielectric-dependent PBE0, 6 runs (114 atoms): 840 to 1,752 s each on 16 vCPUs (Intel Xeon).", "melt and quench of the insulator on the channel with PET-MAD, 10 runs (297 atoms): 1,336 to 2,138 s each on 16 vCPUs (AMD EPYC).", "r²SCAN relaxation of the stack in the DFT code, 10 runs (387 atoms): 383 to 816 s each on 16 vCPUs (AMD EPYC, Intel Xeon)."]}